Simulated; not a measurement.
{"series": "Responses to fields and strains: Fluorite oxides with 2 Y on cation sites and 1 anion vacancy, in a cell of 32 formula units, as a (001) film at -1% strain", "what_changes": "the host", "about": "These values are gathered from the members' own records, and the series may have further members that aren't given here. A pair of members is compared in the methods that have both. The methods disagree on it if two put it in opposite orders, each by more than any stated margin, and it's otherwise too close to tell if one is within that margin. Signs are counted likewise. A percentage is null where the mean size is within the margin. Agreement between methods doesn't show that they're right.", "quantities": [{"quantity": "the polar phase's static permittivity normal to the film", "methods_and_checks": ["DFT, for one domain at 0 K, from structures that the learned potential PET-MAD proposed. Each functional has its own relaxations. Against measurements, the static permittivity of stress-free cells in r²SCAN+rVV10 had errors of −31 to +145% (8 values) in HfO2 and its alloys and −11 to +27% (6 values) in ZrO2 and its alloys."], "members": [{"member": "Hf0.5Zr0.5O2", "r²SCAN+rVV10": 24.3, "r²SCAN": 24.8, "PBEsol": 25.1, "LDA": 24.1}, {"member": "HfO2", "r²SCAN+rVV10": 21.6, "r²SCAN": 22.1, "PBEsol": 22.5, "LDA": 21.5}, {"member": "ZrO2", "r²SCAN+rVV10": 27.9, "r²SCAN": 28.5, "PBEsol": 28.7, "LDA": 28.0}], "agreement": {"margin": 0.3, "all methods": {"on_each_member's_sign": {"agree": 3, "disagree": 0}, "on_each_pair's_order": {"agree": 3, "disagree": 0}}, "r²SCAN against r²SCAN+rVV10": {"on_each_member's_sign": {"agree": 3, "disagree": 0}, "on_each_pair's_order": {"agree": 3, "disagree": 0}, "mean_difference": 0.533, "mean_absolute_difference_as_percent_of_the_mean_size": 2.2, "mean_absolute_difference_in_changes_between_members_as_percent_of_their_mean_size": 1.6}, "PBEsol against r²SCAN+rVV10": {"on_each_member's_sign": {"agree": 3, "disagree": 0}, "on_each_pair's_order": {"agree": 3, "disagree": 0}, "mean_difference": 0.833, "mean_absolute_difference_as_percent_of_the_mean_size": 3.4, "mean_absolute_difference_in_changes_between_members_as_percent_of_their_mean_size": 1.6}, "LDA against r²SCAN+rVV10": {"on_each_member's_sign": {"agree": 3, "disagree": 0}, "on_each_pair's_order": {"agree": 3, "disagree": 0}, "mean_difference": -0.0667, "mean_absolute_difference_as_percent_of_the_mean_size": 0.5, "mean_absolute_difference_in_changes_between_members_as_percent_of_their_mean_size": 4.8}}}, {"quantity": "the polar phase's e33, in C/m²", "methods_and_checks": ["DFT, for one domain at 0 K, from structures that the learned potential PET-MAD proposed. Each functional has its own relaxations. Signs are for an axis along the polarisation, as counted from the fluorite structure. This quantity wasn't checked against measurements in HfO2 or ZrO2."], "members": [{"member": "Hf0.5Zr0.5O2", "r²SCAN+rVV10": -1.16, "r²SCAN": -0.96, "PBEsol": -1.06, "LDA": -1.28}, {"member": "HfO2", "r²SCAN+rVV10": -1.09, "r²SCAN": -0.93, "PBEsol": -1.0, "LDA": -1.17}, {"member": "ZrO2", "r²SCAN+rVV10": -1.23, "r²SCAN": -0.99, "PBEsol": -1.11, "LDA": -1.39}], "agreement": {"margin": 0.015, "all methods": {"on_each_member's_sign": {"agree": 3, "disagree": 0}, "on_each_pair's_order": {"agree": 3, "disagree": 0}}, "r²SCAN against r²SCAN+rVV10": {"on_each_member's_sign": {"agree": 3, "disagree": 0}, "on_each_pair's_order": {"agree": 3, "disagree": 0}, "mean_difference": 0.2, "mean_absolute_difference_as_percent_of_the_mean_size": 17.2, "mean_absolute_difference_in_changes_between_members_as_percent_of_their_mean_size": 57.1}, "PBEsol against r²SCAN+rVV10": {"on_each_member's_sign": {"agree": 3, "disagree": 0}, "on_each_pair's_order": {"agree": 3, "disagree": 0}, "mean_difference": 0.103, "mean_absolute_difference_as_percent_of_the_mean_size": 8.9, "mean_absolute_difference_in_changes_between_members_as_percent_of_their_mean_size": 21.4}, "LDA against r²SCAN+rVV10": {"on_each_member's_sign": {"agree": 3, "disagree": 0}, "on_each_pair's_order": {"agree": 3, "disagree": 0}, "mean_difference": -0.12, "mean_absolute_difference_as_percent_of_the_mean_size": 10.3, "mean_absolute_difference_in_changes_between_members_as_percent_of_their_mean_size": 57.1}}}, {"quantity": "the polar phase's d33 with its plane clamped, in pm/V", "methods_and_checks": ["DFT, for one domain at 0 K, from structures that the learned potential PET-MAD proposed. Each functional has its own relaxations. Signs are for an axis along the polarisation, as counted from the fluorite structure. This quantity wasn't checked against measurements in HfO2 or ZrO2."], "members": [{"member": "Hf0.5Zr0.5O2", "r²SCAN+rVV10": -2.98, "r²SCAN": -2.45, "PBEsol": -2.8, "LDA": -3.26}, {"member": "HfO2", "r²SCAN+rVV10": -2.67, "r²SCAN": -2.26, "PBEsol": -2.56, "LDA": -2.87}, {"member": "ZrO2", "r²SCAN+rVV10": -3.22, "r²SCAN": -2.57, "PBEsol": -2.98, "LDA": -3.56}], "agreement": {"margin": 0.05, "all methods": {"on_each_member's_sign": {"agree": 3, "disagree": 0}, "on_each_pair's_order": {"agree": 3, "disagree": 0}}, "r²SCAN against r²SCAN+rVV10": {"on_each_member's_sign": {"agree": 3, "disagree": 0}, "on_each_pair's_order": {"agree": 3, "disagree": 0}, "mean_difference": 0.53, "mean_absolute_difference_as_percent_of_the_mean_size": 17.9, "mean_absolute_difference_in_changes_between_members_as_percent_of_their_mean_size": 43.6}, "PBEsol against r²SCAN+rVV10": {"on_each_member's_sign": {"agree": 3, "disagree": 0}, "on_each_pair's_order": {"agree": 3, "disagree": 0}, "mean_difference": 0.177, "mean_absolute_difference_as_percent_of_the_mean_size": 6.0, "mean_absolute_difference_in_changes_between_members_as_percent_of_their_mean_size": 23.6}, "LDA against r²SCAN+rVV10": {"on_each_member's_sign": {"agree": 3, "disagree": 0}, "on_each_pair's_order": {"agree": 3, "disagree": 0}, "mean_difference": -0.273, "mean_absolute_difference_as_percent_of_the_mean_size": 9.2, "mean_absolute_difference_in_changes_between_members_as_percent_of_their_mean_size": 25.5}}}, {"quantity": "the tetragonal phase's static permittivity normal to the film, with its fourfold axis in the film's plane", "methods_and_checks": ["DFT, for one domain at 0 K, from structures that the learned potential PET-MAD proposed. Each functional has its own relaxations. Against measurements, the static permittivity of stress-free cells in r²SCAN+rVV10 had errors of −31 to +145% (8 values) in HfO2 and its alloys and −11 to +27% (6 values) in ZrO2 and its alloys."], "members": [{"member": "Hf0.5Zr0.5O2", "r²SCAN+rVV10": 56.3, "r²SCAN": 82.0, "PBEsol": 60.3, "LDA": 47.3}, {"member": "HfO2", "note": "In r²SCAN the tetragonal cell has distorted with the cell's own period, and only 42% of the Hf and Zr that could have eight bonds keep them. That can halve its permittivity. The other methods are in a less distorted form.", "r²SCAN+rVV10": 78.0, "r²SCAN": 38.9, "PBEsol": 82.0, "LDA": 54.1}, {"member": "ZrO2", "r²SCAN+rVV10": 50.4, "r²SCAN": 57.7, "PBEsol": 54.1, "LDA": 43.6}], "agreement": {"margin": 0.5, "all methods": {"on_each_member's_sign": {"agree": 3, "disagree": 0}, "on_each_pair's_order": {"agree": 1, "disagree": 2}}, "r²SCAN against r²SCAN+rVV10": {"on_each_member's_sign": {"agree": 3, "disagree": 0}, "on_each_pair's_order": {"agree": 1, "disagree": 2}, "mean_difference": -2.03, "mean_absolute_difference_as_percent_of_the_mean_size": 39.0, "mean_absolute_difference_in_changes_between_members_as_percent_of_their_mean_size": 234.8}, "PBEsol against r²SCAN+rVV10": {"on_each_member's_sign": {"agree": 3, "disagree": 0}, "on_each_pair's_order": {"agree": 3, "disagree": 0}, "mean_difference": 3.9, "mean_absolute_difference_as_percent_of_the_mean_size": 6.3, "mean_absolute_difference_in_changes_between_members_as_percent_of_their_mean_size": 1.1}, "LDA against r²SCAN+rVV10": {"on_each_member's_sign": {"agree": 3, "disagree": 0}, "on_each_pair's_order": {"agree": 3, "disagree": 0}, "mean_difference": -13.2, "mean_absolute_difference_as_percent_of_the_mean_size": 21.5, "mean_absolute_difference_in_changes_between_members_as_percent_of_their_mean_size": 62.0}}}, {"quantity": "the monoclinic phase's static permittivity normal to the film, with its long axis (when stress-free) along the film's normal and its twofold axis in the film's plane", "methods_and_checks": ["DFT, for one domain at 0 K, from structures that the learned potential PET-MAD proposed. Each functional has its own relaxations. Against measurements, the static permittivity of stress-free cells in r²SCAN+rVV10 had errors of −31 to +145% (8 values) in HfO2 and its alloys and −11 to +27% (6 values) in ZrO2 and its alloys."], "members": [{"member": "Hf0.5Zr0.5O2", "r²SCAN+rVV10": 15.3, "r²SCAN": 15.7, "PBEsol": 16.0, "LDA": 15.1}, {"member": "HfO2", "r²SCAN+rVV10": 14.5, "r²SCAN": 14.8, "PBEsol": 15.1, "LDA": 14.4}, {"member": "ZrO2", "r²SCAN+rVV10": 16.2, "r²SCAN": 16.5, "PBEsol": 16.8, "LDA": 15.9}], "agreement": {"margin": 0.2, "all methods": {"on_each_member's_sign": {"agree": 3, "disagree": 0}, "on_each_pair's_order": {"agree": 3, "disagree": 0}}, "r²SCAN against r²SCAN+rVV10": {"on_each_member's_sign": {"agree": 3, "disagree": 0}, "on_each_pair's_order": {"agree": 3, "disagree": 0}, "mean_difference": 0.333, "mean_absolute_difference_as_percent_of_the_mean_size": 2.2, "mean_absolute_difference_in_changes_between_members_as_percent_of_their_mean_size": 5.9}, "PBEsol against r²SCAN+rVV10": {"on_each_member's_sign": {"agree": 3, "disagree": 0}, "on_each_pair's_order": {"agree": 3, "disagree": 0}, "mean_difference": 0.633, "mean_absolute_difference_as_percent_of_the_mean_size": 4.1, "mean_absolute_difference_in_changes_between_members_as_percent_of_their_mean_size": 5.9}, "LDA against r²SCAN+rVV10": {"on_each_member's_sign": {"agree": 3, "disagree": 0}, "on_each_pair's_order": {"agree": 3, "disagree": 0}, "mean_difference": -0.2, "mean_absolute_difference_as_percent_of_the_mean_size": 1.3, "mean_absolute_difference_in_changes_between_members_as_percent_of_their_mean_size": 11.8}}}]}